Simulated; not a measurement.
{"formula": "SbI2Cl", "space_group": "Imm2", "property": "spin–orbit splittings at the band edges", "method": {"name": "r²SCAN with spin–orbit coupling", "program": "dft", "known_error": "In our tests on 11 semiconductors with no atom heavier than tellurium, r²SCAN's split-off energies were typically 5% under the measured ones (in Carrier and Wei, arXiv:cond-mat/0403409), while its gaps are usually too narrow, and its spin splittings have had only one test against measurement (Sakano et al., arXiv:1205.3005)."}, "notes": ["The bands, and so the gap, were made self-consistent with spin–orbit coupling, with no atom moved.", "Coordinates of k are in the reciprocal axes of the conventional cell.", "The remaining notes are on the crystal's structure and ground state.", "The gap of a halide in r²SCAN+rVV10 is typically 25 to 35% too narrow, by our tests.", "With spin–orbit coupling a gap in r²SCAN+rVV10 is usually too narrow, so it needn't be nearer the real one than the gap without."], "caution": "The crystal's structure or ground state is in some doubt; see the notes after the results.", "structure": {"cell": {"a": 4.266, "b": 12.964, "c": 5.57}, "sites": [["Sb", "2a", 0, 0, 0], ["I", "4d", 0, 0.3343, 0.4892], ["Cl", "2a", 0, 0, 0.4309]], "relaxed_in": "r²SCAN+rVV10", "starting_structure": "a calculated one from the Alexandria database"}, "values": {"r²SCAN_gap_without_the_coupling_eV": 1.91, "r²SCAN_gap_with_the_coupling_eV": 1.72, "valence_top_at": "near k = (0.22, 0.01, 0)", "conduction_bottom_at": "zone-boundary point k = (0.5, 0, 0.5)", "valence_spin_splitting_meV": 150, "conduction_spin_splitting_meV": 0, "conduction_spin_splitting_coefficient_α_eV_Å": "under 0.05"}, "ground_state": {"method": "r²SCAN+rVV10", "program": "dft", "energy_above_hull_meV_per_atom": 39, "magnetic_order": "none"}, "notes_on_the_results": {"notes": ["Without the coupling, neither edge is a threefold level that lies clear of the other bands, so no split-off energy is given.", "Spins at the valence edge: the band's two branches lie 148 meV apart, with their spins along [0 1 0]. The edge is a valley away from the k-points at which time reversal makes them meet, so it has no linear coefficient. Of such points the band comes nearest to the edge at the zone-boundary point k = (0, 0.5, 0.5), 135 meV lower, near which its branches part by 2αk, with α of 0.46 eV Å along [1 0 0], 0.17 roughly along [0 1 3], and next to nothing at right angles to both.", "Spins at the conduction edge: the band's two branches lie within 1 meV of each other. Near the zone-boundary point k = (0.5, 0, 0.5) they have no splitting that is linear in k, or one with a coefficient under 0.05 eV Å. The fit gives about 0.045, which is too small to be resolved here.", "The remaining notes are on the crystal's structure and ground state.", "The crystal's relaxation moved far from the starting structure.", "The crystal's relaxation began in space group Cm with 4 atoms in the primitive cell, and ended within 0.03 Å of the higher symmetry of space group Imm2."]}, "run_times": {"this_property": ["r²SCAN single point, 2 runs (4 atoms): 9 s (64 k-points) and 21 s (243 k-points) on 4 vCPUs (Intel Xeon).", "r²SCAN single point with band energies, 3 runs (4 atoms, 64 k-points): from 10 s (bands at 15 k-points) to 22 s (bands at 112 k-points) on 4 vCPUs (Intel Xeon), summing to 52 s.", "r²SCAN+SOC single point with band energies (4 atoms, 64 k-points, with a search for the band edges over many further k-points): 23 s on 16 vCPUs (Intel Xeon).", "Together these used 12 vCPU-minutes."]}}